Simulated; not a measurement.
{"formula": "Y2O2S", "space_group": "P-3m1", "property": "point defect", "of": {"defect": "N on S's site"}, "method": {"name": "HSE06 supercell at one k-point, with the atoms held where r²SCAN left them after a search in PBEsol, and corrected for its size", "program": "VASP 6.6.1, with our DFT code for the band gap and the permittivities, and pydefect 0.10.1 for the correction"}, "notes": ["Charges from +1 to −1 were calculated, in a supercell of 60 atoms whose images lie 10.1 Å apart. There, at one mean-value k-point, away from Γ, VASP relaxed eleven defect structures with PBEsol, and then, with r²SCAN, the best at each charge that the defect held. A relaxation stops, often at its first step in the second functional, once it is predicted to gain under 4 meV more in the first or 8 meV in the second, and that gain is counted. One that runs out of steps may have up to 50 meV left. The size correction (after Kumagai and Oba) uses a static permittivity of 13.1 to 13.6 by axis.", "Each charge's spin was chosen at a k-point that splits degenerate levels, and in PBEsol unless another came close there, so a higher one may be the true one. Only the nearest neighbours are listed, so longer bonds may be left out.", "The remaining notes are on the crystal's structure and ground state.", "The gap in r²SCAN is typically 20 to 30% too narrow, by our tests."], "caution": "Some of these results are doubtful; see the notes after them.", "structure": {"cell": {"a": 3.792, "c": 6.6}, "sites": [["Y", "2d", "1/3", "2/3", 0.2831], ["O", "2d", "1/3", "2/3", 0.6292], ["S", "1a", 0, 0, 0]], "relaxed_in": "r²SCAN", "starting_structure": "a calculated one from the Materials Project"}, "values": {"host_band_gap_eV": 4.14, "stable_charges": [1, 0, -1], "transition_levels": [{"charges": "+1/0", "above_valence_band_eV": 0.94, "below_conduction_band_eV": 3.2}, {"charges": "0/-1", "above_valence_band_eV": 1.52, "below_conduction_band_eV": 2.62}]}, "ground_state": {"method": "r²SCAN", "program": "our DFT code", "energy_above_hull_meV_per_atom": 0, "magnetic_order": "none"}, "notes_on_the_results": {"notes": ["VASP then ran HSE06 on three of the defect's structures and on the perfect cell, with the atoms held. Those are the states that were stable in r²SCAN or might become so, and the hybrid hasn't tested any other charge. The valence-band top is the perfect cell's highest level, moved by r²SCAN's step from its k-point to the true top, and the gap of 4.1 eV is HSE06's by our DFT code.", "As the Fermi level rises through the gap, the defect's charge goes from +1 to 0, then −1. (+1/0) lies 0.94 eV above the valence-band top and 3.20 eV below the conduction-band bottom. (0/−1) lies 1.52 eV above the valence-band top and 2.62 eV below the conduction-band bottom.", "Counting from the valence-band top, the study from r²SCAN's energies, in the same gap, has (+1/0) at 0.82 eV; (0/−1) at 1.51 eV.", "At a charge of −1, it has 6 Y at 2.39 to 3.05 Å and 3 O at 3.05 Å, where S had 6 Y at 2.88 Å and 6 O at 3.28 Å (of which 3 O are now 3.52 Å away), and lies 0.4 Å off the site. At a charge of 0, with one unpaired electron and 85% of the atoms' spin on one N, it has 6 Y at 2.76 to 2.83 Å and 6 O at 3.21 to 3.29 Å, where S had 6 Y at 2.88 Å and 6 O at 3.28 Å. At a charge of +1, with two unpaired electrons and 88% of the atoms' spin on one N, it has 6 Y at 2.91 to 2.93 Å and 6 O at 3.25 Å, where S had 6 Y at 2.88 Å and 6 O at 3.28 Å.", "HSE06 often makes so wide a gap too narrow, by a few tenths of an eV or, in the widest, by over 2 eV, so levels may lie further from one edge or both than is given, and one just inside the true gap may be missed."], "on_the_method": {"known_error": "Only two deep acceptors' levels were checked, which were 0.06 and 0.13 eV deeper than measured."}}, "run_times": {"this_property": ["Our DFT code, r²SCAN single point (5 atoms, 144 k-points): 5 s on 4 vCPUs (Intel Xeon).", "Our DFT code, HSE06 single point with band energies (5 atoms, 75 k-points, bands at 3 k-points): 10 s on 16 vCPUs (AMD EPYC).", "Our DFT code, r²SCAN single point with band energies (5 atoms, 288 k-points, bands at 4 k-points): 6 s on 4 vCPUs (AMD EPYC).", "Our DFT code, r²SCAN DFPT Γ-point phonons, permittivity and Born charges with their ground state (5 atoms, 144 k-points, further k-points of its own for the field's response): 19 s on 4 vCPUs (AMD EPYC).", "pydefect, finite-size charge corrections, 11 runs: 2 to 3 s each on 4 vCPUs (Intel Xeon), summing to 29 s.", "Its runs, timed or not, include those on the perfect crystal, and the semilocal search for the defect's structures."]}}